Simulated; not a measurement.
{"formula": "HoMg2Cu9", "space_group": "P6_3/mmc", "property": "optical response and colour of a metal", "method": {"name": "r²SCAN", "program": "our DFT code", "known_error": "In our tests on 21 metals, its reflectance near 633 nm missed the measured one by 4 percentage points in the median, but by 19 to 28 in copper, TiN and AuAl₂, and in an earlier test by 38 in VN."}, "notes": ["The spectrum is that of independent particles, without local fields or spin–orbit coupling. The free electrons' damping isn't calculated, but taken as 0.1 eV. The transitions between bands are smeared by 0.1 eV, and their lifetimes, which would smooth peaks and dips, are left out.", "A reflectance is a flat surface's at normal incidence, and the colour is that of its mirror reflection in daylight. They and ε are means over polarisations. The film is free-standing and has that mean ε, and the sunlight is AM1.5G. The sphere is far smaller than the wavelength, and a value for a range is a mean over photon energy.", "r²SCAN puts the filled d bands of Cu too high, so any transitions from them begin too low, in a true metal by some tenths of an eV. The 4f electrons of Ho are held in the core, so every transition from or to them is missing.", "The lowest plasmon is taken as the first energy at which ε₁ rises through zero with an ε₂ under 2, or under 5 if that zero is sharp. The strongest peak of energy loss can lie far higher. Over 8 eV ε₁ often grazes zero, so the plasmon can be many eV wide, and another zero could have counted. Its energy hasn't been tested against measurement.", "The remaining notes are on the crystal's structure and ground state.", "Ho is calculated as trivalent, with its 4f electrons held in the core, so their moment and levels are left out. Its PAW file is pslibrary's, regenerated with an added f projector that was set by agreement with VASP."], "values": {"unscreened_plasma_energy_of_free_electrons_eV": 4.65, "least_unscreened_plasma_energy_over_polarisations_eV": 3.66, "polarisation_of_plasmon_and_onset": "along c", "lowest_plasmon_eV": 10.1, "interband_onset_eV": null, "reflectance_percent": {"450 nm": 60, "550 nm": 66, "633 nm": 77, "650 nm": 79}, "permittivity_at_633_nm": {"ε1": -14, "ε2": 8.4}, "interband_ε2": {"0.5 eV": 162, "0.75 eV": 77, "1 eV": 40, "1.25 eV": 21, "1.5 eV": 12, "2 eV": 8.1, "3 eV": 8.1, "5 eV": 5.7}, "plasmonic_quality_−ε1/ε2_at_633_nm": 1.6, "colour_CIELAB": {"L*": 86, "a*": 5, "b*": 7, "C*": 8}, "sunlight_absorbed_by_an_opaque_piece_percent": 22, "daylight_through_a_10_nm_film_percent": 38, "width_of_hyperbolic_range_eV": 0.0, "absorption_of_a_small_sphere_in_water_um2_per_um3": {"400 to 700 nm": 23, "700 to 1350 nm": 2.0}, "mean_interband_ε2_from_800_to_2500_nm": 52}, "structure": {"cell": {"a": 4.948, "c": 16.015}, "sites": [["Ho", "2c", "1/3", "2/3", 0.25], ["Mg", "4f", "1/3", "2/3", 0.0326], ["Cu", "2a", 0, 0, 0], ["Cu", "2b", 0, 0, 0.25], ["Cu", "2d", "1/3", "2/3", 0.75], ["Cu", "12k", 0.1678, 0.3356, 0.6236]], "relaxed_in": "r²SCAN", "starting_structure": "a calculated one from the Materials Project"}, "ground_state": {"method": "r²SCAN", "program": "our DFT code", "energy_above_hull_meV_per_atom": 0, "magnetic_order_without_4f_moments": "none"}, "notes_on_the_results": {"notes": ["The free electrons' plasma energy is 4.65 eV (3.7 across c and 6.2 along c). The plasmon is given for light polarised along c, where the crystal conducts best. With the transitions between bands, the lowest plasmon lies at 10.10 eV, where that polarisation's ε₁ rises through zero and ε₂, with the free electrons' part, is 1.6.", "For light polarised along c, the ε₂ of the transitions between bands is already over 1 at 0.3 eV, the lowest energy that is looked at, so no onset is given. A clear window, in which it stays under 1 just above the plasmon, is looked for only where the plasmon lies under 5 eV.", "At 633 nm, depending on the polarisation, it reflects 74% across c and 82% along c, a contrast of 8 points.", "The absorption of a small sphere of it in water has no strong, clear peak between 0.5 and 5 eV, but rises to 89 μm² per μm³ by 5 eV. The sphere's plasmon needs ε₁ near −3.5 and a small ε₂."]}, "run_times": {"this_property": ["Our DFT code, r²SCAN single point with independent-particle optics (24 atoms, 243 k-points, 318 bands, k·p interpolation between the k-points): 2.1 min on 16 vCPUs (Intel Xeon)."]}}